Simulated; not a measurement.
{"formula": "BaAl2GeSi", "space_group": "P3m1", "property": "Bader charges", "method": {"name": "r²SCAN, with Bader's analysis of the density", "program": "our DFT code", "known_error": "In our tests on over 100 crystals, our DFT code's and VASP's mean charges of an element differed by 0.01 e in the median, and by about 0.3 e at most, in perchlorates, where our DFT code's match a calculation with all the electrons."}, "notes": ["A Bader charge is not an oxidation state: in a salt it's usually smaller, and in an alloy it also counts how the atoms share the space.", "Our own script averages the atoms' charges, and gives any maximum of the density on a bond between two like atoms of a non-metal or metalloid to those atoms.", "Electrons between the atoms, as in an electride, count as an atom's unless the density has a maximum there."], "values": {"mean_charges_e": {"Ba": 1.24, "Al": 1.73, "Ge": -2.3, "Si": -2.4}, "mean_basin_volumes_Å3": {"Ba": 27.8, "Al": 9.9, "Ge": 37.4, "Si": 37.8}}, "structure": {"cell": {"a": 4.261, "c": 7.805}, "sites": [["Ba", "1a", 0, 0, 0], ["Al", "1b", "1/3", "2/3", 0.3781], ["Al", "1c", "2/3", "1/3", 0.6183], ["Ge", "1b", "1/3", "2/3", 0.7153], ["Si", "1c", "2/3", "1/3", 0.2885]], "relaxed_in": "r²SCAN", "starting_structure": "a calculated one from the Open Quantum Materials Database"}, "ground_state": {"method": "r²SCAN", "program": "our DFT code", "energy_above_hull_meV_per_atom": 23, "magnetic_order": "none"}, "run_times": {"this_property": ["Our DFT code, r²SCAN single point with Bader charges (5 atoms, 972 k-points): 16 s on 4 vCPUs (AMD EPYC)."]}}